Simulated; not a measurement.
{"film": "amorphous InGaZnO₄", "defect": "one H in an oxygen vacancy", "method": "Plane-wave PAW DFT in VASP 6.6.1, with the potentials In_d, Ga_d_GW, Zn, O and H, at 450 eV, in a periodic amorphous cell of about 72 metal atoms, made self-consistent at the one k-point (¼, ¼, ¼). Each run begins with a rough one in PBEsol, which in a charged cell gives a BRMIX warning, as it starts from neutral atoms. Every run is a single point at a structure that r²SCAN relaxed in our DFT code, in a cell that a learned potential had quenched. A defect's structure is a minimum from a search about one site. It needn't be the lowest there, nor its charge the stable one. The cell has one defect for about 100 O, and a uniform background cancels any charge. Its O are matched to the perfect film's by the least movement, which also names any vacant site, and a distance from the defect is from the nearest of that site and its H. r²SCAN and LAK are meta-GGAs, and HSE06 is a screened hybrid. A quadrupole coupling, as NMR sees it, is C_Q = eQV_zz/h, where V_zz is the largest principal value in size of the electric field gradient at the nucleus, with the atoms at rest and no spin. η is that tensor's asymmetry, from 0 to 1, and near 1 the sign of C_Q means little. Q is 2.85783 for ²H, −25.58 for ¹⁷O, 772 for ¹¹⁵In, 107 for ⁷¹Ga and 122 for ⁶⁷Zn, in mb (Pyykkö, Mol. Phys. 116, 1328, 2018), the last good to 8%. The cores are frozen, so their polarisation is left out. The atoms described are any H, any hydroxyl's O, the nearest metal to any H on metal and, where electrons are trapped, the nearby metal or pair of metals whose spheres gain most s electrons in r²SCAN. Beside an H, those must also match the metals that hold the electrons in our DFT code. If that leaves no O or no metal, the most changed one is added, which is that within 4 Å whose 1s level the defect moves most, up or down. In, Ga and Zn count as bonded to O within 2.65, 2.35 and 2.5 Å, and to H within 2.45, 2.2 and 2.25, and H to O within 1.3.", "film's_making": "The film is modelled by 8 cubic, periodic and stoichiometric cells of 168 atoms, with no surface and no hydrogen of their own. A learned potential cooled each from a melt, at 10 K/ps from 1,900 to 700 K, at no pressure. r²SCAN relaxed the cells to zero pressure, though a cube keeps a shear stress of about 1 GPa, and aged them: it put a vacancy (neutral, and +2) or a proton at each O, or a hydride beside each metal atom, relaxed, undid that and relaxed again, and kept any form that was over 0.04 eV lower with no O–O or metal–metal bond. A wider search can still find lower ones. A sputtered or ALD film isn't made so, and its structure may differ.", "known_errors": "Against PySCF's r²SCAN with all electrons in 11 small molecules, the gradients at In, Ga and Zn were on average 10 to 12% too small with the usual potentials, and 2 to 4% with semicore ones, which free the next s and p shells. With either they were about 4% too small at O, and 3% too large at H. In four cells of amorphous InGaZnO₄, semicore potentials raised In's by 10%, Ga's by 9% and Zn's by 4%. No value here is corrected for that. In five defects' cells with the usual potentials, a cutoff of 600 eV or four k-points moved an element's in r²SCAN by under 1% on average. No larger cell was tried, and no second code has repeated a film.", "lab_check": "Against seven measured couplings of Zn, Ga and O in crystalline oxides and hydroxides, r²SCAN's median miss was 20%, which misses our bar of 15%, LAK's 20% and HSE06's 18%. r²SCAN's were 20 to 26% too small at three Ga, 43% at the one Zn, and up to 17% too large at three O. With semicore potentials, which we tried afterwards, its median miss was 18%. We found none at In or H, or in a film.", "series": "Quadrupole couplings: single H atoms in oxygen vacancies in amorphous InGaZnO₄", "cell": {"name": "cell 8, site 121", "atoms_with_no_defect": "In24 Ga24 Zn24 O96", "side_Å": 12.92, "film's_density_g/cm³": 5.84}, "charge": "−1", "hydrogen_is": "H on metal", "metals_about_the_vacant_site_in_the_perfect_film": "GaZn2", "atoms_within_4_Å_of_the_defect_or_described_below,_by_their_numbers_in_this_cell,_xyz_in_Å": "the vacant site: 0.07 0.14 -0.56; H 167: 0.00 0.00 0.00; Ga 27: 1.57 0.13 0.32; Zn 70: -0.81 1.82 -0.33; Zn 63: -0.95 -0.76 -2.20; O 75: -1.88 0.96 -1.75; O 139: 2.43 0.53 -1.27; O 94: 1.69 1.43 1.65; O 84: -1.53 -2.16 -0.96; O 85: 2.28 -1.35 1.17; O 121: 0.77 -1.35 -3.02; O 73: -1.51 2.08 1.60; O 95: -3.15 0.05 0.51; Zn 66: 0.10 1.61 2.78; Ga 29: 2.19 -0.30 -2.95; Zn 57: 1.18 -1.42 2.77; Ga 25: -2.92 -1.71 0.11; Zn 52: -2.94 0.86 2.26; In 16: 1.05 3.83 -0.09; O 148: 0.13 -0.12 3.86; O 97: -0.57 1.41 -4.21; Ga 44: 3.17 2.19 -2.03; O 164: -0.04 -2.89 2.76", "about_this_form": ["In r²SCAN this form's highest filled level lies over the conduction edge or within 0.3 eV of it, so in a larger cell the band may take its electrons.", "Its H is bonded as at charge +1, and metals nearby trap the two further electrons. Except in Ga-rich films with no In, such forms nearly always lie over their site's form at +1 in HSE06, even with the Fermi level at the conduction edge."], "nuclei": [{"nucleus": "²H of atom 167", "is": "an H on metal", "neighbours_(and_how_many_O_each_metal_has)": "Ga at 1.61 Å (3 O), Zn at 2.02 Å (2 O); nearest O at 2.74 and 2.76 Å", "C_Q_MHz": {"r²SCAN": 0.061, "LAK": 0.064, "HSE06": 0.062}, "η": {"r²SCAN": 0.16, "LAK": 0.15, "HSE06": 0.17}}, {"nucleus": "¹⁷O of atom 75", "is": "the most changed O within 4 Å", "neighbours_(and_how_many_O_each_metal_has)": "Zn at 1.97 Å (2 O), Zn at 2.01 Å (4 O), In at 2.20 Å (6 O), In at 2.23 Å (6 O)", "from_the_defect_Å": 2.42, "in_the_perfect_film": "Zn at 1.96 Å (4 O), In at 2.10 Å (6 O), In at 2.11 Å (6 O), Zn at 2.25 Å (5 O)", "moved_from_there_Å": 0.37, "in_the_perfect_film_in_r²SCAN": {"C_Q_MHz": 1.29, "η": 0.3}, "C_Q_MHz": {"r²SCAN": 2.97, "LAK": 2.88, "HSE06": 2.94}, "η": {"r²SCAN": 0.33, "LAK": 0.31, "HSE06": 0.37}}, {"nucleus": "⁷¹Ga of atom 27", "is": "the nearest metal to an H on metal", "neighbours": "O at 1.85, 1.85 and 1.87 Å; H at 1.61 Å; nearest metal Zn at 2.93 Å", "from_the_defect_Å": 1.61, "in_the_perfect_film": "O at 1.80, 1.85, 1.87 and 1.88 Å; nearest metal Zn at 3.07 Å", "moved_from_there_Å": 0.09, "in_the_perfect_film_in_r²SCAN": {"C_Q_MHz": -15.5, "η": 0.15}, "C_Q_MHz": {"r²SCAN": -8.5, "LAK": -8.5, "HSE06": -8.8}, "η": {"r²SCAN": 0.58, "LAK": 0.57, "HSE06": 0.56}}, {"nucleus": "¹¹⁵In of atom 16", "is": "a metal with a share of the trapped electrons", "neighbours": "O at 2.13, 2.19, 2.20 and 2.51 Å; nearest metal Zn at 2.75 Å", "from_the_defect_Å": 3.85, "in_the_perfect_film": "O at 2.11, 2.12, 2.12, 2.12 and 2.28 Å; nearest metal Ga at 2.95 Å", "moved_from_there_Å": 0.3, "s_electrons_gained_in_r²SCAN": 0.17, "in_the_perfect_film_in_r²SCAN": {"C_Q_MHz": 233, "η": 0.88}, "C_Q_MHz": {"r²SCAN": -284, "LAK": -300, "HSE06": -307}, "η": {"r²SCAN": 0.43, "LAK": 0.4, "HSE06": 0.41}}, {"nucleus": "⁶⁷Zn of atom 70", "is": "a metal with a share of the trapped electrons", "neighbours": "O at 1.97 and 2.07 Å; H at 2.02 Å; nearest metal In at 2.75 Å", "from_the_defect_Å": 1.91, "in_the_perfect_film": "O at 1.92, 1.96, 1.97 and 2.10 Å; nearest metal Zn at 2.95 Å", "moved_from_there_Å": 0.82, "s_electrons_gained_in_r²SCAN": 0.07, "in_the_perfect_film_in_r²SCAN": {"C_Q_MHz": 28.0, "η": 0.52}, "C_Q_MHz": {"r²SCAN": 24.6, "LAK": 25.6, "HSE06": 25.4}, "η": {"r²SCAN": 0.83, "LAK": 0.81, "HSE06": 0.84}}], "other_atoms_within_4_Å": {"columns": "the atom (and its neighbours), its distance from the defect in Å, C_Q in MHz in the perfect film in r²SCAN, the same here in r²SCAN, LAK and HSE06, and η here in r²SCAN", "rows": ["Zn 63 (4 O, was 5 O) 2.13 -16.8 14.4 14.8 14.7 0.47", "O 139 (Ga3) 2.50 3.20 4.28 4.03 4.47 0.65", "O 94 (InGaZn) 2.76 3.36 5.16 4.90 5.45 0.26", "O 84 (InGaZn) 2.82 5.44 5.15 4.69 5.40 0.21", "O 85 (InGaZn2) 2.90 -2.85 -2.68 -2.47 -2.81 0.81", "O 121 (GaZn2, was InGaZn2) 2.96 -3.30 3.86 3.58 4.00 0.89", "O 73 (GaZn3) 3.02 -2.62 -3.06 -2.96 -3.19 0.91", "O 95 (InGaZn, was InGaZn2) 3.19 3.13 5.43 5.14 5.59 0.16", "Zn 66 (4 O) 3.21 16.7 -18.5 -18.6 -19.2 0.77", "Ga 29 (4 O) 3.22 -27.6 -28.3 -28.3 -29.7 0.29", "Zn 57 (4 O) 3.33 32.9 31.2 31.7 31.4 0.30", "Ga 25 (4 O) 3.39 22.6 22.0 21.9 22.8 0.23", "Zn 52 (4 O) 3.80 -15.2 -16.0 -16.2 -16.9 0.15", "O 148 (InZn3) 3.86 -2.48 -2.49 -2.40 -2.61 0.76", "O 97 (In2Ga) 3.91 -5.01 -5.01 -4.72 -5.21 0.72", "Ga 44 (5 O) 3.99 29.0 22.4 22.6 23.2 0.64", "O 164 (GaZn2) 4.00 5.23 5.36 5.05 5.52 0.39"]}, "run_times": ["r²SCAN ground state, with core levels and field gradients, in VASP, 2 runs (168 atoms): 492 to 579 s each on 16 vCPUs (AMD EPYC, Intel Xeon).", "LAK ground state, with core levels and field gradients, in VASP (168 atoms): 1,017 s on 16 vCPUs (AMD EPYC).", "HSE06 ground state, with core levels and field gradients, in VASP (168 atoms): 3,871 s on 16 vCPUs (AMD EPYC)."]}